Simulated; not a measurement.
{"material": "amorphous Hf₀.₇Y₀.₃O₁.₃₅N₀.₃₄ on GaN", "family": "amorphous insulators on GaN and silicon carbide", "design": {"channel": "GaN", "host": "Hf", "guest": "Y", "share": 0.3, "nitrogen": 0.2}, "what": "one periodic stack of amorphous Hf₀.₇Y₀.₃O₁.₃₅N₀.₃₄ and GaN(0001), with two interfaces", "formula": "Ga120Hf28Y12H18N136O59", "method": "Quenched from the melt with the learned potential PET-MAD, and partly relaxed in r²SCAN with the channel's inner planes held. The barriers use this stack's line-up, HSE06 edges for the channel, and dielectric-dependent PBE0 edges for the vibrating glass. The channel is two mirrored halves, whose backs are capped with hydrogen and face each other across a gap.", "check_against_measurements": {"summary": "Barriers for holes were compared with 18 photoemission values from three groups, mostly of simple oxides on GaN. A change of insulator within one group's values was 0.63 eV off, against 1.03 eV for predicting no change, but among the metal oxides alone it was hardly better than predicting no change. Barriers for electrons failed the same check (1.6 eV off, no better than no change), and oxynitrides, the interface's own dipole and the other properties are unchecked.", "properties": {"barrier for holes": {"bar": "missed, with an error in a change of 0.63 eV, where 0.5 was allowed and predicting no change gives 1.03", "least_change_taken_as_resolved": "0.65 eV"}}, "failed": {"barrier for electrons": "an error in a change of 1.63 eV, against a bar of 0.50 and 1.60 for predicting no change"}}, "known_limit": "Against 12 measured cases on GaN and SiC, ten of this method's conduction edges were within about 0.8 eV, as often high as low. MgO's was about 3 eV too low, and that of an oxide of Al and Ti 1.5 eV too high. So a change in the barrier for electrons between insulators was no better than predicting none.", "caveats": ["By our own rule, a cell is partly crystallised if its cations' strongest Bragg peak is over half a perfect crystal's. Glassy ones have 0.15 to 0.4 of it, and some lie between.", "The hybrid's gaps of these glasses can miss those of real films by about 2 eV either way. Silica's is 9.9 eV against a measured 8.9 (Afanas'ev and Stesmans, 2000), and MgO's barriers on GaN are 2.3 eV for holes and 0.1 for electrons, against a measured 1.2 and 2.8 (Supardan and colleagues, 2019)."], "against_photoemission": "This very pair wasn't compared. In the check's HfO₂ on GaN, the barrier for holes is 0.31 eV above the median of 2 series of measurements (whose values span 1.3 eV). Nitrogen moves the valence edge, and this design may miss by another amount.", "quench_ps": 13.8, "partly_crystallised": false, "strongest_bragg_peak_of_the_cations": 0.337, "barriers_ev": {"electrons": 1.086, "holes": 0.403}, "r2scan_gap_at_one_k_point_ev": 2.054, "largest_force_left_ev_angstrom": 0.091, "structure_from_learned_potential": {"lattice_angstrom": [[9.567, 5.524, 0.0], [-9.567, 5.524, 0.0], [0.0, 0.0, 45.141]], "sites_fractional": [["Ga", 0.9949, 0.4959, 0.6222], ["Ga", 0.1626, 0.8272, 0.6236], ["Ga", 0.9965, 0.9925, 0.6226], ["Ga", 0.1647, 0.3346, 0.6224], ["Ga", 0.3305, 0.6641, 0.6127], ["Ga", 0.328, 0.1646, 0.6227], ["Ga", 0.4989, 0.4937, 0.6212], ["Ga", 0.6679, 0.8271, 0.6214], ["Ga", 0.4968, 0.9969, 0.6223], ["Ga", 0.6668, 0.3245, 0.6219], ["Ga", 0.831, 0.659, 0.6216], ["Ga", 0.8253, 0.1522, 0.6222], ["N", 0.1621, 0.6605, 0.6067], ["N", 0.3299, 0.9962, 0.6085], ["N", 0.1619, 0.1654, 0.608], ["N", 0.333, 0.4974, 0.6067], ["N", 0.5005, 0.831, 0.6078], ["N", 0.4986, 0.3268, 0.6078], ["N", 0.6646, 0.6607, 0.6073], ["N", 0.8309, 0.9922, 0.6067], ["N", 0.6628, 0.1577, 0.607], ["N", 0.8303, 0.4946, 0.607], ["N", 0.9978, 0.8265, 0.6076], ["N", 0.9934, 0.3269, 0.6089], ["Ga", 0.1636, 0.6662, 0.5631], ["Ga", 0.3328, 0.9998, 0.5649], ["Ga", 0.1659, 0.166, 0.5646], ["Ga", 0.3333, 0.4975, 0.5629], ["Ga", 0.5026, 0.8356, 0.5632], ["Ga", 0.4999, 0.3317, 0.5645], ["Ga", 0.667, 0.6661, 0.5641], ["Ga", 0.8339, 0.9997, 0.564], ["Ga", 0.6666, 0.166, 0.5641], ["Ga", 0.8327, 0.4995, 0.564], ["Ga", 0.9997, 0.8326, 0.5645], ["Ga", 0.9988, 0.3322, 0.5649], ["N", 0.0, 0.5, 0.5498], ["N", 0.1667, 0.8333, 0.5498], ["N", 0.0, 0.0, 0.5498], ["N", 0.1667, 0.3333, 0.5498], ["N", 0.3333, 0.6667, 0.5498], ["N", 0.3333, 0.1667, 0.5498], ["N", 0.5, 0.5, 0.5498], ["N", 0.6667, 0.8333, 0.5498], ["N", 0.5, 0.0, 0.5498], ["N", 0.6667, 0.3333, 0.5498], ["N", 0.8333, 0.6667, 0.5498], ["N", 0.8333, 0.1667, 0.5498], ["Ga", 0.0, 0.5, 0.5065], ["Ga", 0.1667, 0.8333, 0.5065], ["Ga", 0.0, 0.0, 0.5065], ["Ga", 0.1667, 0.3333, 0.5065], ["Ga", 0.3333, 0.6667, 0.5065], ["Ga", 0.3333, 0.1667, 0.5065], ["Ga", 0.5, 0.5, 0.5065], ["Ga", 0.6667, 0.8333, 0.5065], ["Ga", 0.5, 0.0, 0.5065], ["Ga", 0.6667, 0.3333, 0.5065], ["Ga", 0.8333, 0.6667, 0.5065], ["Ga", 0.8333, 0.1667, 0.5065], ["N", 0.1667, 0.6667, 0.4923], ["N", 0.3333, 1.0, 0.4923], ["N", 0.1667, 0.1667, 0.4923], ["N", 0.3333, 0.5, 0.4923], ["N", 0.5, 0.8333, 0.4923], ["N", 0.5, 0.3333, 0.4923], ["N", 0.6667, 0.6667, 0.4923], ["N", 0.8333, 1.0, 0.4923], ["N", 0.6667, 0.1667, 0.4923], ["N", 0.8333, 0.5, 0.4923], ["N", 0.0, 0.8333, 0.4923], ["N", 1.0, 0.3333, 0.4923], ["Ga", 0.1667, 0.6667, 0.4489], ["Ga", 0.3333, 1.0, 0.4489], ["Ga", 0.1667, 0.1667, 0.4489], ["Ga", 0.3333, 0.5, 0.4489], ["Ga", 0.5, 0.8333, 0.4489], ["Ga", 0.5, 0.3333, 0.4489], ["Ga", 0.6667, 0.6667, 0.4489], ["Ga", 0.8333, 1.0, 0.4489], ["Ga", 0.6667, 0.1667, 0.4489], ["Ga", 0.8333, 0.5, 0.4489], ["Ga", 0.0, 0.8333, 0.4489], ["Ga", 1.0, 0.3333, 0.4489], ["N", 0.0, 0.5, 0.4348], ["N", 0.1667, 0.8333, 0.4348], ["N", 0.0, 0.0, 0.4348], ["N", 0.1667, 0.3333, 0.4348], ["N", 0.3333, 0.6667, 0.4348], ["N", 0.3333, 0.1667, 0.4348], ["N", 0.5, 0.5, 0.4348], ["N", 0.6667, 0.8333, 0.4348], ["N", 0.5, 0.0, 0.4348], ["N", 0.6667, 0.3333, 0.4348], ["N", 0.8333, 0.6667, 0.4348], ["N", 0.8333, 0.1667, 0.4348], ["Ga", 0.0, 0.5, 0.3914], ["Ga", 0.1667, 0.8333, 0.3914], ["Ga", 0.0, 0.0, 0.3914], ["Ga", 0.1667, 0.3333, 0.3914], ["Ga", 0.3333, 0.6667, 0.3914], ["Ga", 0.3333, 0.1667, 0.3914], ["Ga", 0.5, 0.5, 0.3914], ["Ga", 0.6667, 0.8333, 0.3914], ["Ga", 0.5, 0.0, 0.3914], ["Ga", 0.6667, 0.3333, 0.3914], ["Ga", 0.8333, 0.6667, 0.3914], ["Ga", 0.8333, 0.1667, 0.3914], ["N", 0.1667, 0.6667, 0.3772], ["N", 0.3333, 1.0, 0.3772], ["N", 0.1667, 0.1667, 0.3772], ["N", 0.3333, 0.5, 0.3772], ["N", 0.5, 0.8333, 0.3772], ["N", 0.5, 0.3333, 0.3772], ["N", 0.6667, 0.6667, 0.3772], ["N", 0.8333, 1.0, 0.3772], ["N", 0.6667, 0.1667, 0.3772], ["N", 0.8333, 0.5, 0.3772], ["N", 0.0, 0.8333, 0.3772], ["N", 1.0, 0.3333, 0.3772], ["H", 0.3333, 1.0, 0.3546], ["H", 0.1667, 0.1667, 0.3546], ["H", 0.3333, 0.5, 0.3546], ["H", 0.5, 0.8333, 0.3546], ["H", 0.6667, 0.6667, 0.3546], ["H", 0.6667, 0.1667, 0.3546], ["H", 0.8333, 0.5, 0.3546], ["H", 0.0, 0.8333, 0.3546], ["H", 1.0, 0.3333, 0.3546], ["Ga", 0.0019, 0.5041, 0.9999], ["Ga", 0.1667, 0.836, 0.002], ["Ga", 0.0061, 0.0067, 0.9993], ["Ga", 0.172, 0.3409, 0.9968], ["Ga", 0.3352, 0.6729, 0.0015], ["Ga", 0.3343, 0.1721, 0.0032], ["Ga", 0.5015, 0.5075, 0.0006], ["Ga", 0.6704, 0.838, 0.0003], ["Ga", 0.5008, 0.0018, 0.001], ["Ga", 0.6703, 0.342, 0.0004], ["Ga", 0.8364, 0.6735, 0.9985], ["Ga", 0.8381, 0.1704, 0.9986], ["N", 0.1673, 0.6694, 0.0149], ["N", 0.3353, 0.0029, 0.0149], ["N", 0.1678, 0.1753, 0.0142], ["N", 0.3341, 0.504, 0.0139], ["N", 0.503, 0.8379, 0.0149], ["N", 0.5033, 0.3413, 0.0149], ["N", 0.6693, 0.6713, 0.0141], ["N", 0.8388, 0.0058, 0.0137], ["N", 0.6703, 0.1719, 0.0127], ["N", 0.8366, 0.5068, 0.014], ["N", 0.0007, 0.8381, 0.0146], ["N", 0.0038, 0.3358, 0.0132], ["Ga", 0.1664, 0.6665, 0.0579], ["Ga", 0.3336, 0.9999, 0.0581], ["Ga", 0.1658, 0.168, 0.0574], ["Ga", 0.3328, 0.4995, 0.0573], ["Ga", 0.5007, 0.8338, 0.0579], ["Ga", 0.501, 0.335, 0.058], ["Ga", 0.6674, 0.6673, 0.0574], ["Ga", 0.8346, 0.0011, 0.0571], ["Ga", 0.6679, 0.1677, 0.057], ["Ga", 0.8342, 0.5015, 0.0572], ["Ga", 0.9994, 0.8338, 0.0575], ["Ga", 0.0009, 0.3333, 0.0567], ["N", 0.0, 0.5, 0.0717], ["N", 0.1667, 0.8333, 0.0717], ["N", 0.0, 0.0, 0.0717], ["N", 0.1667, 0.3333, 0.0717], ["N", 0.3333, 0.6667, 0.0717], ["N", 0.3333, 0.1667, 0.0717], ["N", 0.5, 0.5, 0.0717], ["N", 0.6667, 0.8333, 0.0717], ["N", 0.5, 0.0, 0.0717], ["N", 0.6667, 0.3333, 0.0717], ["N", 0.8333, 0.6667, 0.0717], ["N", 0.8333, 0.1667, 0.0717], ["Ga", 0.0, 0.5, 0.1151], ["Ga", 0.1667, 0.8333, 0.1151], ["Ga", 0.0, 0.0, 0.1151], ["Ga", 0.1667, 0.3333, 0.1151], ["Ga", 0.3333, 0.6667, 0.1151], ["Ga", 0.3333, 0.1667, 0.1151], ["Ga", 0.5, 0.5, 0.1151], ["Ga", 0.6667, 0.8333, 0.1151], ["Ga", 0.5, 0.0, 0.1151], ["Ga", 0.6667, 0.3333, 0.1151], ["Ga", 0.8333, 0.6667, 0.1151], ["Ga", 0.8333, 0.1667, 0.1151], ["N", 0.1667, 0.6667, 0.1292], ["N", 0.3333, 1.0, 0.1292], ["N", 0.1667, 0.1667, 0.1292], ["N", 0.3333, 0.5, 0.1292], ["N", 0.5, 0.8333, 0.1292], ["N", 0.5, 0.3333, 0.1292], ["N", 0.6667, 0.6667, 0.1292], ["N", 0.8333, 1.0, 0.1292], ["N", 0.6667, 0.1667, 0.1292], ["N", 0.8333, 0.5, 0.1292], ["N", 0.0, 0.8333, 0.1292], ["N", 1.0, 0.3333, 0.1292], ["Ga", 0.1667, 0.6667, 0.1726], ["Ga", 0.3333, 1.0, 0.1726], ["Ga", 0.1667, 0.1667, 0.1726], ["Ga", 0.3333, 0.5, 0.1726], ["Ga", 0.5, 0.8333, 0.1726], ["Ga", 0.5, 0.3333, 0.1726], ["Ga", 0.6667, 0.6667, 0.1726], ["Ga", 0.8333, 1.0, 0.1726], ["Ga", 0.6667, 0.1667, 0.1726], ["Ga", 0.8333, 0.5, 0.1726], ["Ga", 0.0, 0.8333, 0.1726], ["Ga", 1.0, 0.3333, 0.1726], ["N", 0.0, 0.5, 0.1868], ["N", 0.1667, 0.8333, 0.1868], ["N", 0.0, 0.0, 0.1868], ["N", 0.1667, 0.3333, 0.1868], ["N", 0.3333, 0.6667, 0.1868], ["N", 0.3333, 0.1667, 0.1868], ["N", 0.5, 0.5, 0.1868], ["N", 0.6667, 0.8333, 0.1868], ["N", 0.5, 0.0, 0.1868], ["N", 0.6667, 0.3333, 0.1868], ["N", 0.8333, 0.6667, 0.1868], ["N", 0.8333, 0.1667, 0.1868], ["Ga", 0.0, 0.5, 0.2301], ["Ga", 0.1667, 0.8333, 0.2301], ["Ga", 0.0, 0.0, 0.2301], ["Ga", 0.1667, 0.3333, 0.2301], ["Ga", 0.3333, 0.6667, 0.2301], ["Ga", 0.3333, 0.1667, 0.2301], ["Ga", 0.5, 0.5, 0.2301], ["Ga", 0.6667, 0.8333, 0.2301], ["Ga", 0.5, 0.0, 0.2301], ["Ga", 0.6667, 0.3333, 0.2301], ["Ga", 0.8333, 0.6667, 0.2301], ["Ga", 0.8333, 0.1667, 0.2301], ["N", 0.1667, 0.6667, 0.2443], ["N", 0.3333, 1.0, 0.2443], ["N", 0.1667, 0.1667, 0.2443], ["N", 0.3333, 0.5, 0.2443], ["N", 0.5, 0.8333, 0.2443], ["N", 0.5, 0.3333, 0.2443], ["N", 0.6667, 0.6667, 0.2443], ["N", 0.8333, 1.0, 0.2443], ["N", 0.6667, 0.1667, 0.2443], ["N", 0.8333, 0.5, 0.2443], ["N", 0.0, 0.8333, 0.2443], ["N", 1.0, 0.3333, 0.2443], ["H", 0.3333, 1.0, 0.2669], ["H", 0.1667, 0.1667, 0.2669], ["H", 0.3333, 0.5, 0.2669], ["H", 0.5, 0.8333, 0.2669], ["H", 0.6667, 0.6667, 0.2669], ["H", 0.6667, 0.1667, 0.2669], ["H", 0.8333, 0.5, 0.2669], ["H", 0.0, 0.8333, 0.2669], ["H", 1.0, 0.3333, 0.2669], ["O", 0.9138, 0.5827, 0.8455], ["Hf", 0.4762, 0.1658, 0.9369], ["Y", 0.1937, 0.1695, 0.9267], ["N", 0.1341, 0.5269, 0.7185], ["Hf", 0.6624, 0.5212, 0.9372], ["O", 0.9965, 0.4824, 0.9599], ["O", 0.2107, 0.5934, 0.9072], ["Hf", 0.7387, 0.3018, 0.8843], ["O", 0.4904, 0.4855, 0.6617], ["O", 0.9427, 0.7534, 0.7158], ["O", 0.3786, 0.5071, 0.8894], ["O", 0.5744, 0.5732, 0.7175], ["Hf", 0.3389, 0.2162, 0.7462], ["O", 0.3386, 0.6823, 0.9606], ["Y", 0.785, 0.8291, 0.8069], ["N", 0.2134, 0.7295, 0.8374], ["O", 0.9383, 0.4061, 0.8974], ["Hf", 0.9379, 0.0423, 0.8727], ["O", 0.1764, 0.0062, 0.8289], ["O", 0.9859, 0.5029, 0.6632], ["O", 0.8348, 0.8303, 0.8553], ["O", 0.037, 0.0109, 0.9585], ["Hf", 0.0236, 0.5742, 0.8074], ["Y", 0.5966, 0.7824, 0.8766], ["O", 0.8454, 0.1727, 0.9554], ["N", 0.0842, 0.7493, 0.7811], ["Y", 0.8695, 0.3052, 0.6889], ["Hf", 0.8177, 0.0807, 0.75], ["O", 0.7963, 0.1161, 0.6627], ["O", 0.2554, 0.0443, 0.7735], ["O", 0.3069, 0.2582, 0.8688], ["Hf", 0.9997, 0.3457, 0.9349], ["O", 0.6838, 0.8982, 0.7739], ["O", 0.7816, 0.0221, 0.8274], ["O", 0.7635, 0.9914, 0.895], ["N", 0.4738, 0.7693, 0.715], ["Y", 0.2867, 0.7149, 0.7461], ["O", 0.2084, 0.8323, 0.7232], ["O", 0.666, 0.6423, 0.781], ["O", 0.9834, 0.2168, 0.7192], ["O", 0.304, 0.1556, 0.6634], ["Hf", 0.6623, 0.9933, 0.9338], ["N", 0.8324, 0.6828, 0.9561], ["O", 0.0634, 0.2413, 0.8965], ["O", 0.4963, 0.8352, 0.9104], ["N", 0.6938, 0.1477, 0.7805], ["O", 0.7714, 0.9013, 0.72], ["Hf", 0.075, 0.8748, 0.7486], ["Hf", 0.8546, 0.6724, 0.8754], ["N", 0.9795, 0.9741, 0.6639], ["Hf", 0.6252, 0.9487, 0.6893], ["O", 0.0262, 0.9768, 0.9011], ["Hf", 0.5059, 0.422, 0.8755], ["Hf", 0.911, 0.2427, 0.8163], ["O", 0.5055, 0.5375, 0.9579], ["N", 0.1871, 0.3622, 0.9524], ["O", 0.6769, 0.869, 0.9608], ["Y", 0.3669, 0.5327, 0.6916], ["Hf", 0.0548, 0.6617, 0.6931], ["O", 0.4764, 0.3393, 0.9169], ["Hf", 0.1202, 0.1204, 0.8002], ["Hf", 0.654, 0.247, 0.7442], ["N", 0.3924, 0.8328, 0.7879], ["Hf", 0.1272, 0.3766, 0.7469], ["N", 0.3177, 0.0255, 0.9117], ["Hf", 0.5846, 0.9707, 0.8059], ["Hf", 0.8373, 0.8168, 0.6853], ["O", 0.5501, 0.2615, 0.8645], ["Hf", 0.3292, 0.6471, 0.8136], ["Y", 0.2972, 0.8159, 0.9284], ["O", 0.4819, 0.2095, 0.7199], ["O", 0.5345, 0.7743, 0.8303], ["Y", 0.3363, 0.0767, 0.8646], ["N", 0.1663, 0.8041, 0.6642], ["O", 0.4921, 0.9781, 0.664], ["O", 0.4974, 0.0048, 0.9588], ["O", 0.1535, 0.8233, 0.961], ["N", 0.9929, 0.2126, 0.7776], ["N", 0.6955, 0.1162, 0.7199], ["Hf", 0.0876, 0.5952, 0.8742], ["O", 0.6532, 0.6361, 0.8955], ["O", 0.1835, 0.3666, 0.6629], ["Y", 0.3228, 0.997, 0.6874], ["O", 0.9723, 0.946, 0.7781], ["O", 0.6451, 0.1618, 0.9145], ["O", 0.7641, 0.2371, 0.8459], ["O", 0.464, 0.0497, 0.8252], ["O", 0.8562, 0.3985, 0.7973], ["Y", 0.1255, 0.1706, 0.686], ["Hf", 0.5923, 0.7237, 0.7437], ["N", 0.054, 0.1794, 0.8372], ["O", 0.6677, 0.8183, 0.6632], ["O", 0.3378, 0.1776, 0.9631], ["O", 0.7316, 0.4765, 0.8953], ["O", 0.2766, 0.3472, 0.7243], ["N", 0.0788, 0.4472, 0.8406], ["O", 0.6502, 0.3573, 0.9596], ["O", 0.1806, 0.0627, 0.7215], ["O", 0.5902, 0.4699, 0.8319], ["O", 0.7842, 0.4093, 0.7207], ["Hf", 0.3443, 0.5421, 0.9339], ["O", 0.2834, 0.2984, 0.7821], ["Y", 0.6407, 0.4498, 0.6879], ["Hf", 0.0084, 0.8336, 0.9368], ["Hf", 0.191, 0.3622, 0.8598], ["O", 0.8106, 0.6415, 0.6637], ["O", 0.1631, 0.5355, 0.7825], ["O", 0.3541, 0.4814, 0.8284], ["Y", 0.634, 0.2892, 0.8163], ["Hf", 0.4855, 0.4754, 0.7951], ["N", 0.0278, 0.7248, 0.8986], ["Hf", 0.2576, 0.893, 0.8059], ["O", 0.6867, 0.3169, 0.6619], ["O", 0.4184, 0.5989, 0.7717], ["O", 0.5322, 0.3234, 0.7745]]}, "structure_after_r2scan": {"lattice_angstrom": [[9.567, 5.524, 0.0], [-9.567, 5.524, 0.0], [0.0, 0.0, 45.141]], "sites_fractional": [["Ga", 0.9951, 0.4962, 0.6225], ["Ga", 0.1634, 0.8269, 0.6239], ["Ga", 0.9963, 0.992, 0.623], ["Ga", 0.1652, 0.3349, 0.6225], ["Ga", 0.3305, 0.6643, 0.6132], ["Ga", 0.3286, 0.1644, 0.6228], ["Ga", 0.4993, 0.4933, 0.6215], ["Ga", 0.6681, 0.8272, 0.6214], ["Ga", 0.4979, 0.9974, 0.6224], ["Ga", 0.6673, 0.3249, 0.6219], ["Ga", 0.8305, 0.6591, 0.6216], ["Ga", 0.8261, 0.1528, 0.6222], ["N", 0.162, 0.6602, 0.6067], ["N", 0.3307, 0.9961, 0.6085], ["N", 0.1622, 0.1653, 0.6081], ["N", 0.3336, 0.4978, 0.6068], ["N", 0.5008, 0.8311, 0.6078], ["N", 0.499, 0.3267, 0.6078], ["N", 0.6644, 0.6608, 0.6072], ["N", 0.8312, 0.9923, 0.6067], ["N", 0.6636, 0.1581, 0.6069], ["N", 0.8309, 0.4951, 0.607], ["N", 0.9982, 0.8264, 0.6077], ["N", 0.994, 0.3276, 0.6088], ["Ga", 0.1635, 0.6662, 0.5633], ["Ga", 0.3328, 0.9998, 0.565], ["Ga", 0.1658, 0.166, 0.5649], ["Ga", 0.3334, 0.4976, 0.5632], ["Ga", 0.5026, 0.8357, 0.5635], ["Ga", 0.5, 0.3317, 0.5646], ["Ga", 0.667, 0.6661, 0.5642], ["Ga", 0.834, 0.9997, 0.5641], ["Ga", 0.6666, 0.166, 0.5642], ["Ga", 0.8328, 0.4996, 0.5642], ["Ga", 0.9997, 0.8327, 0.5647], ["Ga", 0.9988, 0.3323, 0.565], ["N", 0.0, 0.5, 0.5498], ["N", 0.1667, 0.8333, 0.5498], ["N", 0.0, 0.0, 0.5498], ["N", 0.1667, 0.3333, 0.5498], ["N", 0.3333, 0.6667, 0.5498], ["N", 0.3333, 0.1667, 0.5498], ["N", 0.5, 0.5, 0.5498], ["N", 0.6667, 0.8333, 0.5498], ["N", 0.5, 0.0, 0.5498], ["N", 0.6667, 0.3333, 0.5498], ["N", 0.8333, 0.6667, 0.5498], ["N", 0.8333, 0.1667, 0.5498], ["Ga", 0.0, 0.5, 0.5065], ["Ga", 0.1667, 0.8333, 0.5065], ["Ga", 0.0, 0.0, 0.5065], ["Ga", 0.1667, 0.3333, 0.5065], ["Ga", 0.3333, 0.6667, 0.5065], ["Ga", 0.3333, 0.1667, 0.5065], ["Ga", 0.5, 0.5, 0.5065], ["Ga", 0.6667, 0.8333, 0.5065], ["Ga", 0.5, 0.0, 0.5065], ["Ga", 0.6667, 0.3333, 0.5065], ["Ga", 0.8333, 0.6667, 0.5065], ["Ga", 0.8333, 0.1667, 0.5065], ["N", 0.1667, 0.6667, 0.4923], ["N", 0.3333, 1.0, 0.4923], ["N", 0.1667, 0.1667, 0.4923], ["N", 0.3333, 0.5, 0.4923], ["N", 0.5, 0.8333, 0.4923], ["N", 0.5, 0.3333, 0.4923], ["N", 0.6667, 0.6667, 0.4923], ["N", 0.8333, 1.0, 0.4923], ["N", 0.6667, 0.1667, 0.4923], ["N", 0.8333, 0.5, 0.4923], ["N", 0.0, 0.8333, 0.4923], ["N", 1.0, 0.3333, 0.4923], ["Ga", 0.1667, 0.6667, 0.4489], ["Ga", 0.3333, 1.0, 0.4489], ["Ga", 0.1667, 0.1667, 0.4489], ["Ga", 0.3333, 0.5, 0.4489], ["Ga", 0.5, 0.8333, 0.4489], ["Ga", 0.5, 0.3333, 0.4489], ["Ga", 0.6667, 0.6667, 0.4489], ["Ga", 0.8333, 1.0, 0.4489], ["Ga", 0.6667, 0.1667, 0.4489], ["Ga", 0.8333, 0.5, 0.4489], ["Ga", 0.0, 0.8333, 0.4489], ["Ga", 1.0, 0.3333, 0.4489], ["N", 0.0, 0.5, 0.4348], ["N", 0.1667, 0.8333, 0.4348], ["N", 0.0, 0.0, 0.4348], ["N", 0.1667, 0.3333, 0.4348], ["N", 0.3333, 0.6667, 0.4348], ["N", 0.3333, 0.1667, 0.4348], ["N", 0.5, 0.5, 0.4348], ["N", 0.6667, 0.8333, 0.4348], ["N", 0.5, 0.0, 0.4348], ["N", 0.6667, 0.3333, 0.4348], ["N", 0.8333, 0.6667, 0.4348], ["N", 0.8333, 0.1667, 0.4348], ["Ga", 0.0, 0.5, 0.3914], ["Ga", 0.1667, 0.8333, 0.3914], ["Ga", 0.0, 0.0, 0.3914], ["Ga", 0.1667, 0.3333, 0.3914], ["Ga", 0.3333, 0.6667, 0.3914], ["Ga", 0.3333, 0.1667, 0.3914], ["Ga", 0.5, 0.5, 0.3914], ["Ga", 0.6667, 0.8333, 0.3914], ["Ga", 0.5, 0.0, 0.3914], ["Ga", 0.6667, 0.3333, 0.3914], ["Ga", 0.8333, 0.6667, 0.3914], ["Ga", 0.8333, 0.1667, 0.3914], ["N", 0.1667, 0.6667, 0.3772], ["N", 0.3333, 1.0, 0.3772], ["N", 0.1667, 0.1667, 0.3772], ["N", 0.3333, 0.5, 0.3772], ["N", 0.5, 0.8333, 0.3772], ["N", 0.5, 0.3333, 0.3772], ["N", 0.6667, 0.6667, 0.3772], ["N", 0.8333, 1.0, 0.3772], ["N", 0.6667, 0.1667, 0.3772], ["N", 0.8333, 0.5, 0.3772], ["N", 0.0, 0.8333, 0.3772], ["N", 1.0, 0.3333, 0.3772], ["H", 0.3333, 1.0, 0.3546], ["H", 0.1667, 0.1667, 0.3546], ["H", 0.3333, 0.5, 0.3546], ["H", 0.5, 0.8333, 0.3546], ["H", 0.6667, 0.6667, 0.3546], ["H", 0.6667, 0.1667, 0.3546], ["H", 0.8333, 0.5, 0.3546], ["H", 0.0, 0.8333, 0.3546], ["H", 1.0, 0.3333, 0.3546], ["Ga", 0.002, 0.5041, 0.9996], ["Ga", 0.1668, 0.8357, 0.0018], ["Ga", 0.0069, 0.0068, 0.9989], ["Ga", 0.172, 0.3412, 0.9965], ["Ga", 0.336, 0.6734, 0.0013], ["Ga", 0.3346, 0.1726, 0.003], ["Ga", 0.5016, 0.5076, 0.0003], ["Ga", 0.6708, 0.8385, 0.0001], ["Ga", 0.5012, 0.0023, 0.001], ["Ga", 0.6704, 0.3425, 0.0004], ["Ga", 0.8365, 0.6739, 0.9979], ["Ga", 0.8386, 0.1706, 0.9988], ["N", 0.1677, 0.6693, 0.0147], ["N", 0.3353, 0.0031, 0.0148], ["N", 0.1682, 0.1754, 0.0141], ["N", 0.3346, 0.5044, 0.0138], ["N", 0.5036, 0.8385, 0.0149], ["N", 0.5035, 0.3418, 0.0149], ["N", 0.6695, 0.6715, 0.0139], ["N", 0.8397, 0.0061, 0.0136], ["N", 0.6707, 0.1725, 0.0128], ["N", 0.8372, 0.5074, 0.0138], ["N", 0.0011, 0.8382, 0.0144], ["N", 0.004, 0.3362, 0.0132], ["Ga", 0.1664, 0.6664, 0.0577], ["Ga", 0.3335, 0.9999, 0.0579], ["Ga", 0.1657, 0.1681, 0.0572], ["Ga", 0.3328, 0.4995, 0.0572], ["Ga", 0.5007, 0.8339, 0.0578], ["Ga", 0.501, 0.3352, 0.0578], ["Ga", 0.6675, 0.6673, 0.0571], ["Ga", 0.8347, 0.0012, 0.0569], ["Ga", 0.6679, 0.1677, 0.057], ["Ga", 0.8343, 0.5017, 0.057], ["Ga", 0.9992, 0.8337, 0.0573], ["Ga", 0.0011, 0.3334, 0.0567], ["N", 0.0, 0.5, 0.0717], ["N", 0.1667, 0.8333, 0.0717], ["N", 0.0, 0.0, 0.0717], ["N", 0.1667, 0.3333, 0.0717], ["N", 0.3333, 0.6667, 0.0717], ["N", 0.3333, 0.1667, 0.0717], ["N", 0.5, 0.5, 0.0717], ["N", 0.6667, 0.8333, 0.0717], ["N", 0.5, 0.0, 0.0717], ["N", 0.6667, 0.3333, 0.0717], ["N", 0.8333, 0.6667, 0.0717], ["N", 0.8333, 0.1667, 0.0717], ["Ga", 0.0, 0.5, 0.1151], ["Ga", 0.1667, 0.8333, 0.1151], ["Ga", 0.0, 0.0, 0.1151], ["Ga", 0.1667, 0.3333, 0.1151], ["Ga", 0.3333, 0.6667, 0.1151], ["Ga", 0.3333, 0.1667, 0.1151], ["Ga", 0.5, 0.5, 0.1151], ["Ga", 0.6667, 0.8333, 0.1151], ["Ga", 0.5, 0.0, 0.1151], ["Ga", 0.6667, 0.3333, 0.1151], ["Ga", 0.8333, 0.6667, 0.1151], ["Ga", 0.8333, 0.1667, 0.1151], ["N", 0.1667, 0.6667, 0.1292], ["N", 0.3333, 1.0, 0.1292], ["N", 0.1667, 0.1667, 0.1292], ["N", 0.3333, 0.5, 0.1292], ["N", 0.5, 0.8333, 0.1292], ["N", 0.5, 0.3333, 0.1292], ["N", 0.6667, 0.6667, 0.1292], ["N", 0.8333, 1.0, 0.1292], ["N", 0.6667, 0.1667, 0.1292], ["N", 0.8333, 0.5, 0.1292], ["N", 0.0, 0.8333, 0.1292], ["N", 1.0, 0.3333, 0.1292], ["Ga", 0.1667, 0.6667, 0.1726], ["Ga", 0.3333, 1.0, 0.1726], ["Ga", 0.1667, 0.1667, 0.1726], ["Ga", 0.3333, 0.5, 0.1726], ["Ga", 0.5, 0.8333, 0.1726], ["Ga", 0.5, 0.3333, 0.1726], ["Ga", 0.6667, 0.6667, 0.1726], ["Ga", 0.8333, 1.0, 0.1726], ["Ga", 0.6667, 0.1667, 0.1726], ["Ga", 0.8333, 0.5, 0.1726], ["Ga", 0.0, 0.8333, 0.1726], ["Ga", 1.0, 0.3333, 0.1726], ["N", 0.0, 0.5, 0.1868], ["N", 0.1667, 0.8333, 0.1868], ["N", 0.0, 0.0, 0.1868], ["N", 0.1667, 0.3333, 0.1868], ["N", 0.3333, 0.6667, 0.1868], ["N", 0.3333, 0.1667, 0.1868], ["N", 0.5, 0.5, 0.1868], ["N", 0.6667, 0.8333, 0.1868], ["N", 0.5, 0.0, 0.1868], ["N", 0.6667, 0.3333, 0.1868], ["N", 0.8333, 0.6667, 0.1868], ["N", 0.8333, 0.1667, 0.1868], ["Ga", 0.0, 0.5, 0.2301], ["Ga", 0.1667, 0.8333, 0.2301], ["Ga", 0.0, 0.0, 0.2301], ["Ga", 0.1667, 0.3333, 0.2301], ["Ga", 0.3333, 0.6667, 0.2301], ["Ga", 0.3333, 0.1667, 0.2301], ["Ga", 0.5, 0.5, 0.2301], ["Ga", 0.6667, 0.8333, 0.2301], ["Ga", 0.5, 0.0, 0.2301], ["Ga", 0.6667, 0.3333, 0.2301], ["Ga", 0.8333, 0.6667, 0.2301], ["Ga", 0.8333, 0.1667, 0.2301], ["N", 0.1667, 0.6667, 0.2443], ["N", 0.3333, 1.0, 0.2443], ["N", 0.1667, 0.1667, 0.2443], ["N", 0.3333, 0.5, 0.2443], ["N", 0.5, 0.8333, 0.2443], ["N", 0.5, 0.3333, 0.2443], ["N", 0.6667, 0.6667, 0.2443], ["N", 0.8333, 1.0, 0.2443], ["N", 0.6667, 0.1667, 0.2443], ["N", 0.8333, 0.5, 0.2443], ["N", 0.0, 0.8333, 0.2443], ["N", 1.0, 0.3333, 0.2443], ["H", 0.3333, 1.0, 0.2669], ["H", 0.1667, 0.1667, 0.2669], ["H", 0.3333, 0.5, 0.2669], ["H", 0.5, 0.8333, 0.2669], ["H", 0.6667, 0.6667, 0.2669], ["H", 0.6667, 0.1667, 0.2669], ["H", 0.8333, 0.5, 0.2669], ["H", 0.0, 0.8333, 0.2669], ["H", 1.0, 0.3333, 0.2669], ["O", 0.9127, 0.5819, 0.8455], ["Hf", 0.4787, 0.1671, 0.9368], ["Y", 0.1974, 0.1705, 0.9263], ["N", 0.1428, 0.5277, 0.7182], ["Hf", 0.662, 0.5212, 0.9367], ["O", 0.9966, 0.4812, 0.9596], ["O", 0.2142, 0.5989, 0.9069], ["Hf", 0.7395, 0.3035, 0.8841], ["O", 0.4902, 0.4825, 0.6617], ["O", 0.9464, 0.7534, 0.7153], ["O", 0.3701, 0.4977, 0.8901], ["O", 0.5843, 0.5814, 0.7166], ["Hf", 0.3416, 0.2163, 0.7462], ["O", 0.3406, 0.6834, 0.9606], ["Y", 0.7849, 0.8289, 0.8073], ["N", 0.2151, 0.7325, 0.8375], ["O", 0.9401, 0.4051, 0.8969], ["Hf", 0.9411, 0.0439, 0.8728], ["O", 0.1772, 0.0083, 0.8287], ["O", 0.9876, 0.5053, 0.6633], ["O", 0.8336, 0.8306, 0.8559], ["O", 0.04, 0.011, 0.9584], ["Hf", 0.0221, 0.5731, 0.8069], ["Y", 0.6033, 0.7885, 0.8763], ["O", 0.8461, 0.1728, 0.9559], ["N", 0.0854, 0.7512, 0.7812], ["Y", 0.8737, 0.3063, 0.6892], ["Hf", 0.8217, 0.0802, 0.7503], ["O", 0.8006, 0.1187, 0.6625], ["O", 0.2544, 0.0443, 0.7732], ["O", 0.3053, 0.2553, 0.868], ["Hf", 0.998, 0.3437, 0.9345], ["O", 0.6849, 0.8984, 0.7741], ["O", 0.7811, 0.021, 0.8278], ["O", 0.7687, 0.9952, 0.8957], ["N", 0.4769, 0.7708, 0.7148], ["Y", 0.2911, 0.716, 0.7465], ["O", 0.2122, 0.8335, 0.7234], ["O", 0.6657, 0.6434, 0.7809], ["O", 0.9881, 0.2204, 0.7195], ["O", 0.3051, 0.1538, 0.6632], ["Hf", 0.6643, 0.9954, 0.9338], ["N", 0.8326, 0.6839, 0.9555], ["O", 0.0641, 0.2416, 0.8965], ["O", 0.5001, 0.8402, 0.9099], ["N", 0.7009, 0.1493, 0.781], ["O", 0.7743, 0.9029, 0.7198], ["Hf", 0.077, 0.8752, 0.7486], ["Hf", 0.8533, 0.6701, 0.8751], ["N", 0.9804, 0.9726, 0.6642], ["Hf", 0.6285, 0.9501, 0.6894], ["O", 0.0315, 0.9795, 0.9008], ["Hf", 0.5018, 0.4209, 0.8748], ["Hf", 0.9094, 0.2414, 0.8158], ["O", 0.5038, 0.5354, 0.9578], ["N", 0.186, 0.3615, 0.9524], ["O", 0.6764, 0.8693, 0.9607], ["Y", 0.3706, 0.5352, 0.692], ["Hf", 0.0619, 0.6627, 0.6936], ["O", 0.4779, 0.3383, 0.9161], ["Hf", 0.1204, 0.1212, 0.7998], ["Hf", 0.6585, 0.2479, 0.7443], ["N", 0.3935, 0.8321, 0.7884], ["Hf", 0.1346, 0.3783, 0.7473], ["N", 0.3202, 0.0275, 0.9119], ["Hf", 0.5856, 0.9714, 0.8061], ["Hf", 0.8375, 0.8154, 0.6855], ["O", 0.5515, 0.2635, 0.8645], ["Hf", 0.3276, 0.6476, 0.8143], ["Y", 0.3005, 0.8179, 0.9284], ["O", 0.485, 0.2087, 0.72], ["O", 0.5364, 0.7725, 0.8301], ["Y", 0.3367, 0.0759, 0.8642], ["N", 0.1727, 0.8042, 0.6643], ["O", 0.4956, 0.9795, 0.6639], ["O", 0.4992, 0.0063, 0.9589], ["O", 0.1534, 0.8215, 0.9609], ["N", 0.9956, 0.212, 0.7775], ["N", 0.6995, 0.1177, 0.7199], ["Hf", 0.0889, 0.5976, 0.8742], ["O", 0.6474, 0.6318, 0.8949], ["O", 0.1831, 0.3667, 0.6628], ["Y", 0.327, 0.9991, 0.6882], ["O", 0.9709, 0.9461, 0.7776], ["O", 0.6496, 0.1655, 0.9147], ["O", 0.7659, 0.2401, 0.8458], ["O", 0.4661, 0.0539, 0.8245], ["O", 0.8542, 0.4018, 0.7964], ["Y", 0.1279, 0.1718, 0.6863], ["Hf", 0.596, 0.7262, 0.7438], ["N", 0.0527, 0.18, 0.8368], ["O", 0.6688, 0.8183, 0.6629], ["O", 0.3409, 0.18, 0.9631], ["O", 0.7361, 0.4781, 0.8961], ["O", 0.2824, 0.348, 0.7238], ["N", 0.0805, 0.45, 0.8398], ["O", 0.6509, 0.3595, 0.9598], ["O", 0.1842, 0.0636, 0.7211], ["O", 0.591, 0.4709, 0.8316], ["O", 0.7871, 0.4099, 0.7205], ["Hf", 0.3427, 0.5411, 0.934], ["O", 0.2821, 0.2993, 0.7815], ["Y", 0.6421, 0.4491, 0.6883], ["Hf", 0.0105, 0.8338, 0.9364], ["Hf", 0.1893, 0.3617, 0.8595], ["O", 0.8073, 0.6415, 0.6631], ["O", 0.1645, 0.5362, 0.7825], ["O", 0.3546, 0.4809, 0.8283], ["Y", 0.6354, 0.2912, 0.8164], ["Hf", 0.4853, 0.4762, 0.7948], ["N", 0.0261, 0.7242, 0.8983], ["Hf", 0.2581, 0.8937, 0.8061], ["O", 0.6883, 0.318, 0.6617], ["O", 0.4171, 0.5957, 0.77], ["O", 0.5314, 0.3243, 0.7744]]}, "definitions": "The barrier for holes is the channel's valence edge less the insulator's, and that for electrons is the insulator's conduction edge less the channel's. By our own rule, the glass's valence edge passes over one filled level for every 20 anions, which in oxides usually puts it 0.2 to 0.7 eV under the highest, and with nitrogen can put it further. Its conduction edge passes over up to as many empty levels that are spread over fewer than ten atoms.", "run_times": ["r²SCAN and HSE06 on the channel's crystal (4 atoms): 11 s on 16 vCPUs (Intel Xeon).", "melt, quench and vibrations of the glass with PET-MAD, 6 runs (99 atoms): 637 to 1,018 s each on 4 vCPUs (Intel Xeon).", "r²SCAN relaxation of the glass in the DFT code, 6 runs (99 atoms): 242 to 584 s each on 16 vCPUs (Intel Xeon).", "levels of the glass in the DFT code, once with HSE06 and twice with dielectric-dependent PBE0, 6 runs (99 atoms): 622 to 1,097 s each on 16 vCPUs (Intel Xeon).", "melt and quench of the insulator on the channel with PET-MAD, 10 runs (283 atoms): 491 to 1,580 s each on 16 vCPUs (AMD EPYC, Intel Xeon).", "r²SCAN relaxation of the stack in the DFT code, 10 runs (373 atoms): 401 to 989 s each on 16 vCPUs (Intel Xeon)."]}